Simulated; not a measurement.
{"formula": "LiNd2OsO6", "space_group": "P2_1/c", "property": "dielectric response", "method": {"name": "r²SCAN finite displacements for the vibrations and the Born charges, by forces and Berry phases, and HSE06 perturbation theory for the electronic permittivity, at 0 K, in its magnetic order and averaged over that order's domains", "program": "our DFT code", "known_error": "In our tests of this method on magnetic insulators in which HSE06 gave a value, most of them with a U, the electronic permittivity was typically 5% from the measured one (12 crystals, whose mean errors reached 10%), and the static one typically 7% (15, many measured at room temperature, whose mean errors reached 21%), but no tested crystal had 4f in the core or had a moment on a 4d or 5d metal."}, "notes": ["Perturbation theory here doesn't take r²SCAN with spin, so the electronic permittivity is HSE06's, on the same structure.", "The indices and the reflectance, at normal incidence, hold well below the gap and above the vibrations, and the polarisability is by Clausius and Mossotti's relation. A single permittivity is a mean over directions, and the single index and the reflectance follow from the mean electronic permittivity. The principal indices are listed lowest first, and the birefringence is their spread.", "Tensors have x along a and y in the plane of a and b, and a Born tensor is that of the atom at its site's listed position, with a row for each direction of the field. An element's sites are numbered in the structure's order.", "The listed frequencies are harmonic, at Γ and transverse, with each degenerate set given once. Stability away from Γ wasn't calculated.", "The values leave out spin–orbit coupling.", "The remaining notes are on the crystal's structure and ground state.", "Nd is calculated as trivalent, with its 4f electrons held in the core, so their moment and levels are left out. Its PAW file is pslibrary's, regenerated with an added f projector that was set by agreement with VASP.", "With spin–orbit coupling a gap in r²SCAN is usually too narrow, so it needn't be nearer the real one than the gap without.", "The ground state's values with spin–orbit coupling are our DFT code's without it, plus the changes that VASP finds in r²SCAN, since our DFT code can't add it with our PAW files that hold 4f electrons in the core.", "The magnetic orders were compared without spin–orbit coupling, which is strong on Os, and can change which is lowest.", "r²SCAN can choose the wrong magnetic order, or give one to a crystal that really has none."], "caution": "Some of these results are doubtful; see the notes after them.", "structure": {"cell": {"a": 5.438, "b": 5.763, "c": 9.421, "beta": 124.72}, "sites": [["Li", "2a", 0, 0, 0], ["Nd", "4e", 0.2328, 0.0677, 0.7489], ["Os", "2d", 0.5, 0, 0.5], ["O", "4e", 0.1597, 0.1878, 0.4535], ["O", "4e", 0.2656, 0.7131, 0.4488], ["O", "4e", 0.3502, 0.0285, 0.2559]], "relaxed_in": "r²SCAN", "starting_structure": "a calculated one from the Materials Project"}, "values": {"static_permittivity": 18.4, "electronic_permittivity": 4.65, "ionic_permittivity": 13.8, "refractive_index": 2.16, "principal_refractive_indices": [2.12, 2.171, 2.18], "birefringence": 0.061, "reflectance_below_the_gap": 0.134, "electronic_polarisability_Å3_per_formula_unit": 15.9, "static_permittivity_tensor": [[20.4, 0, 0.1], [0, 18.3, 0], [0.1, 0, 16.6]], "electronic_permittivity_tensor": [[4.66, 0, 0.09], [0, 4.75, 0], [0.09, 0, 4.55]], "born_charges_e": [{"site": "Li", "mean": 1.42, "tensor": [[1.37, 0.14, -0.17], [-0.12, 1.47, 0.03], [0.17, 0.06, 1.43]]}, {"site": "Nd", "mean": 4.07, "tensor": [[4.21, 0.27, 0.3], [0.2, 4.14, 0.24], [-0.13, 0.58, 3.86]]}, {"site": "Os", "mean": 4.98, "tensor": [[5.06, 0.01, -0.29], [0.6, 4.94, -0.17], [0.47, 0.19, 4.93]]}, {"site": "O1", "mean": -2.39, "tensor": [[-2.98, 0.36, -0.24], [0.31, -2.08, 0.24], [-0.36, 0.14, -2.1]]}, {"site": "O2", "mean": -2.45, "tensor": [[-2.06, -0.46, -0.48], [-0.46, -3.26, -0.62], [-0.46, -0.57, -2.04]]}, {"site": "O3", "mean": -2.42, "tensor": [[-2.38, 0.32, 0.65], [0.33, -2.0, 0.34], [0.63, 0.3, -2.9]]}], "infrared_active_frequencies_cm-1": [75, 99, 102, 146, 147, 152, 158, 174, 180, 262, 264, 284, 297, 297, 308, 320, 332, 338, 338, 359, 377, 385, 388, 403, 414, 445, 471, 550, 557, 565, 570, 575, 620], "permittivity_that_each_adds": [0.11, 0.02, 0.04, 2.23, 0.26, 1.07, 0.46, 0.87, 0.7, 0.91, 0.07, 0.14, 0.07, 0.11, 1.65, 0.93, 0.33, 0.11, 0.22, 0.17, 0.62, 0.38, 0.55, 0.33, 0.47, 0.0, 0.02, 0.05, 0.27, 0.35, 0.0, 0.25, 0.01], "other_optical_frequencies_cm-1": [102, 105, 136, 141, 152, 168, 226, 237, 264, 271, 294, 307, 364, 386, 406, 427, 431, 475, 565, 578, 581, 637, 695, 707], "highest_polar_longitudinal_frequency_cm-1": 693}, "ground_state": {"method": "r²SCAN", "program": "our DFT code", "energy_above_hull_meV_per_atom": 0, "magnetic_order_without_4f_moments": "antiferromagnetic"}, "notes_on_the_results": {"notes": ["Of the 13.8 that the ions add to the mean permittivity, 2.23 comes from the vibration at 146 cm⁻¹ (kinetic energy 47% Nd, 40% Os and 12% O) and 1.65 from that at 308 cm⁻¹ (55% Li and 37% O). The lowest vibration that adds 0.1 or more is at 75 cm⁻¹ (56% Nd, 33% Os and 10% O), and adds 0.11. The polar vibrations' mean frequency, weighted by what each adds and taken over inverse squares, is 205 cm⁻¹.", "The lowest optical vibration's kinetic energy is 56% Nd, 33% Os and 10% O, and the highest one's 100% O.", "Where the gap without exact exchange is narrow or closed, as it is here, HSE06's electronic permittivity can be far off.", "The structure's symmetry forbids piezoelectricity.", "A comparison in PBEsol, with a U of 2.5 eV on Os, on the crystal relaxed again, gave no result. One of its runs stopped before its end. That relaxation, and any run in PBEsol with phonons or Berry phases, count in this record's times, but not in its values.", "The remaining notes are on the crystal's structure and ground state.", "The ground state's band edges weren't searched for again with spin–orbit coupling, so its gap with that may be too wide.", "Without a U, the gap in r²SCAN of a compound with moments on an open d shell can be several times too narrow."]}, "run_times": {"this_property": ["Our DFT code, r²SCAN finite-difference Γ-point phonons with their ground state (40 atoms, 48 k-points, spin-polarised): 3.4 h on 16 vCPUs (AMD EPYC).", "Our DFT code, r²SCAN single point with Berry-phase polarisation, 61 runs (40 atoms, 5×5×5 k-mesh, spin-polarised): 74 s to 3.5 min each on 16 vCPUs (AMD EPYC), summing to 2.6 h.", "Our DFT code, HSE06 single point (40 atoms, 16 k-points, spin-polarised): 20 min on 16 vCPUs (AMD EPYC).", "Our DFT code, HSE06 DFPT permittivity and Born charges with their ground state (40 atoms, 16 k-points, spin-polarised): 77 min on 32 vCPUs (AMD EPYC).", "Our DFT code, PBEsol+U single point, 2 runs (40 atoms, spin-polarised): 20 s (3×3×3 k-mesh) and 40 s (90 k-points) on 16 vCPUs (AMD EPYC).", "Our DFT code, PBEsol+U relaxation (40 atoms, 3×3×3 k-mesh, spin-polarised, 6 steps): 73 s on 16 vCPUs (AMD EPYC).", "Our DFT code, PBEsol+U single point with band energies, 2 runs (40 atoms, 90 k-points, spin-polarised): 48 s (bands at 24 k-points) and 71 s (bands at 93 k-points) on 16 vCPUs (AMD EPYC).", "Our DFT code, PBEsol+U DFPT Γ-point phonons, permittivity and Born charges with their ground state, unfinished (40 atoms, 48 k-points, spin-polarised): 4.2 h on 16 vCPUs (AMD EPYC).", "Together these used 211 vCPU-hours."]}}